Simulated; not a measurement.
{"formula": "SrCaPb", "space_group": "Pnma", "property": "lattice thermal conductivity", "of": {"temperature_K": 300}, "method": {"name": "the phonons' Boltzmann equation with three-phonon, four-phonon and isotope scattering, and wave-like tunnelling between branches, on forces from r²SCAN", "program": "The DFT code, phono3py 4.13 and FourPhonon 1.3, with our own scripts for the force constants", "known_error": "In our test of r²SCAN near 300 K on 44 crystals that are bonded in three dimensions, it lay typically 13% above single crystals' measured values and 50% above polycrystals', and one in ten was off by a factor of 2."}, "notes": ["The conductivity is a mean over directions, for the perfect lattice as it is at 0 K, whether or not that survives to this temperature.", "The force constants were fitted to the forces in 118 randomly displaced supercells, with Born charges found by perturbation theory with r²SCAN.", "The strongest bonds set the cubic forces' share, which says little of a loosely held atom.", "The carriers' medians are weighted by the heat that each mode carries, and that of the free path needn't be the product of the other two. These medians follow whichever modes still carry the heat, so more scattering can raise them.", "Branches are counted from the lowest at each wavevector.", "The phonons' mesh has 637 wavevectors, and a listed mode's share of the heat is that of all its equivalent wavevectors together. The modes nearest Γ also stand for the longer waves that the mesh misses, so their shares, and those of the lowest frequencies, depend on the mesh.", "Tunnelling between branches is in the conductivity, and is left out of the shares of the heat and of the medians.", "Wavevectors q are in the reciprocal axes of the conventional cell.", "The vibrations are calculated without spin–orbit coupling, which can shift them with such heavy atoms.", "The remaining notes are on the crystal's structure and ground state.", "Without spin–orbit coupling, the gap in r²SCAN of a compound of Pb, Bi or Po can be far wider than the real one, as it is in PbTe and Bi₂Te₃.", "With spin–orbit coupling a gap in r²SCAN is usually too narrow, so it needn't be nearer the real one than the gap without."], "structure": {"cell": {"a": 8.515, "b": 5.21, "c": 9.663}, "sites": [["Sr", "4c", 0.0209, 0.25, 0.1819], ["Ca", "4c", 0.1487, 0.25, 0.5715], ["Pb", "4c", 0.2648, 0.25, 0.8919]], "relaxed_in": "r²SCAN", "starting_structure": "a measured one from the Crystallography Open Database"}, "values": {"conductivity_W_per_m_K": 1.4, "conductivity_by_axis_W_per_m_K": {"a": 1.3, "b": 1.6, "c": 1.3}, "isotopically_pure_conductivity_W_per_m_K": 1.4, "conductivity_in_100_nm_grains_W_per_m_K": 1.0, "conductivity_by_axis_within_one_100_nm_grain_W_per_m_K": {"a": 0.95, "b": 1.2, "c": 0.97}, "frequency_below_which_heat_is_carried_in_100_nm_grains_cm-1": {"50%": 40, "90%": 69}, "percent_of_heat_by_the_lowest_three_branches_in_100_nm_grains": 61, "lattice_thermal_diffusivity_mm2_per_s": 1.2, "isochoric_heat_capacity_MJ_per_m3_K": 1.13, "heat_carriers": {"median_free_path_nm": 22, "median_speed_km_per_s": 1.6, "median_lifetime_ps": 14, "percent_of_heat_capacity_that_carries_half_the_heat": 1.5}, "frequency_below_which_heat_is_carried_cm-1": {"50%": 34, "90%": 64}, "percent_of_heat_by_frequency_cm-1": {"0 to 20": 23, "20 to 30": 19, "30 to 40": 19, "40 to 50": 13, "50 to 60": 12, "60 to 70": 6, "70 to 80": 2, "over 80": 5}, "percent_of_heat_by_branch": {"1": 23, "2": 19, "3": 27, "4": 4, "5": 5, "6": 4, "7 to 36": 18}, "modes_that_carry_the_most_heat": [{"branch": 3, "at": "q = (0, 0, 1/7)", "equivalent_wavevectors": 2, "frequency_cm-1": 15, "speed_km_per_s": 3.0, "lifetime_ps": 89, "percent_of_heat": 3.2}, {"branch": 3, "at": "q = (1/7, 0, 0)", "equivalent_wavevectors": 2, "frequency_cm-1": 17, "speed_km_per_s": 2.9, "lifetime_ps": 69, "percent_of_heat": 2.7}, {"branch": 3, "at": "q = (1/7, 0, 1/7)", "equivalent_wavevectors": 4, "frequency_cm-1": 23, "speed_km_per_s": 2.9, "lifetime_ps": 38, "percent_of_heat": 2.2}, {"branch": 3, "at": "q = (0, 1/13, 0)", "equivalent_wavevectors": 2, "frequency_cm-1": 16, "speed_km_per_s": 3.2, "lifetime_ps": 50, "percent_of_heat": 1.9}, {"branch": 3, "at": "q = (1/7, 1/13, 1/7)", "equivalent_wavevectors": 8, "frequency_cm-1": 29, "speed_km_per_s": 3.0, "lifetime_ps": 16, "percent_of_heat": 1.9}, {"branch": 1, "at": "q = (1/7, 1/13, 0)", "equivalent_wavevectors": 4, "frequency_cm-1": 14, "speed_km_per_s": 1.7, "lifetime_ps": 71, "percent_of_heat": 1.6}, {"branch": 3, "at": "q = (1/7, 1/13, 0)", "equivalent_wavevectors": 4, "frequency_cm-1": 25, "speed_km_per_s": 3.2, "lifetime_ps": 21, "percent_of_heat": 1.5}, {"branch": 3, "at": "q = (0, 1/13, 1/7)", "equivalent_wavevectors": 4, "frequency_cm-1": 24, "speed_km_per_s": 3.2, "lifetime_ps": 20, "percent_of_heat": 1.4}], "heat_capacity_weighted_anharmonic_linewidth_percent_of_frequency": 1.6, "cubic_forces_at_classical_thermal_displacements_percent_of_harmonic": 19, "four_phonon_percent_of_heat_carrying_phonons_scattering": 11, "tunnelling_percent_of_conductivity": 4}, "ground_state": {"method": "r²SCAN", "program": "dft", "energy_above_hull_meV_per_atom": 0, "magnetic_order": "none"}, "notes_on_the_results": {"notes": ["The conductivity would be 13% higher without four-phonon scattering, and 1% higher in the relaxation-time approximation.", "Our own correction for the longest sound waves, which phono3py's mesh samples poorly, gives 11% of the conductivity.", "The grains' walls are taken to scatter every phonon. The conductivity in grains includes 0.06 W/(m K) of tunnelling, which was calculated again with the walls' scattering added to the modes' widths. The values by axis within one grain include tunnelling.", "Tunnelling isn't calculated again for the mean values without four-phonon scattering and with one isotope of each element, but is held at 0.06 W/(m K).", "By the fitted force constants, the lowest optical mode at Γ is 49 cm⁻¹, moving the atoms mostly along b, with 89% of its kinetic energy on Pb; and the lowest mode of the waves that double the cell, at q = (0, 0, 1/2), is 31 cm⁻¹, moving the atoms mostly along a, with 69% of its kinetic energy on Pb and 21% on Sr. Under 40 cm⁻¹ the fit can be off by tens of cm⁻¹, and can hide a weak instability. A mode can be low because its atoms are heavy, so these shares needn't show which atom is held most loosely.", "A separate calculation of its harmonic spectrum, by frozen waves, found no imaginary mode at its own wavevectors."]}, "run_times": {"this_property": ["Drawing of randomly displaced supercells: 2 s on 4 vCPUs (AMD EPYC).", "r²SCAN single point, 120 runs: from 10 s (48 atoms, 4 k-points) to 42 s (60 atoms, 2×2×2 k-mesh) on 16 vCPUs (AMD EPYC), summing to 35 min.", "r²SCAN single point, 2 runs (36 atoms, 4 k-points): 22 s each on 4 vCPUs (AMD EPYC).", "r²SCAN DFPT permittivity and Born charges with their ground state (12 atoms, 90 k-points, further k-points of its own for the field's response): 88 s on 16 vCPUs (AMD EPYC).", "phono3py and FourPhonon, phonon Boltzmann transport with three-phonon scattering and randomly sampled four-phonon processes, after a fit of force constants to given forces (12 atoms, 637 three-phonon q-points): 2.8 min on 16 vCPUs (AMD EPYC).", "Together these used 10 vCPU-hours."]}}